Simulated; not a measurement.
{"formula": "Mn3O4", "space_group": "I4_1/amd", "property": "the elastic constants, and the bulk, shear and Young's moduli", "method": {"name": "small strains, starting from the crystal as relaxed in rev-vdW-DF2", "program": "VASP 6.6.1", "run_in": "rev-vdW-DF2", "as_run": ["VASP strained the relaxed crystal, in rev-vdW-DF2."], "in_general": "The cell is strained slightly along each independent direction, its atoms are relaxed, and the elastic constants are read from the stresses, in the ground state's own method and magnetic order. The moduli are Hill's means for a dense polycrystal at 0 K. They say how a perfect crystal gives at first, and nothing of when it yields or breaks. Our DFT code, VASP or ABINIT gives the forces and stresses, and our own scripts fit the constants to them. Outside our DFT code they also relax the atoms, and they correct VASP's stress for its cutoff."}, "notes": ["VASP strained the relaxed crystal, in rev-vdW-DF2."], "values": {"bulk_modulus_in_GPa": 129, "shear_modulus_in_GPa": 42, "Young's_modulus_in_GPa": 114}, "structure": {"origin_choice": 2, "cell": {"a": 5.735, "c": 9.38}, "sites": [["Mn", "4a", 0, 0.75, 0.125], ["Mn", "8d", 0, 0, 0.5], ["O", "16h", 0, 0.025, 0.2559]], "relaxed_in": "rev-vdW-DF2", "starting_structure": "a measured one from the Crystallography Open Database"}, "notes_on_the_results": {"notes": ["Elastic constants in GPa (atoms relaxed under strains of about 1%, x along a and y in the plane of a and b, averaged over magnetic domains): C₁₁ = 239, C₁₂ = 93.2, C₁₃ = 97.0, C₃₃ = 146, C₄₄ = 42.8, C₆₆ = 25.6.", "A polycrystal, by Hill's mean: bulk modulus 129 GPa, shear modulus 42.2 GPa, Young's modulus 114 GPa, Poisson's ratio 0.35."]}, "run_times": {"this_calculation": ["The learned potential PET-OMat, finite-difference Hessian to precondition DFT's relaxation, 7 runs (14 atoms): 10 to 13 s each on 4 vCPUs (Intel Xeon), summing to 81 s.", "VASP, rev-vdW-DF2 relaxation in a fixed cell for the elastic constants, 7 runs (14 atoms, 7×7×7 k-mesh, spin-polarised): from 15 min (3 steps) to 40 min (4 steps) on 16 vCPUs, summing to 3.3 h.", "Together these used 54 vCPU-hours."]}}